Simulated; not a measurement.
{"formula": "RbOH·H2O", "space_group": "Cmc2_1", "property": "Pockels effect", "method": {"name": "r²SCAN perturbation theory for χ⁽²⁾, the Raman tensors, the Born charges and the vibrations at Γ, in a clamped cell at 0 K and at low optical frequency", "program": "The DFT code, with our own scripts for combining those by Veithen, Gonze and Ghosez's formula", "known_error": "The error of these figures isn't known, since our tests against measurement counted no such run."}, "notes": ["The groups that contain hydrogen are held in one orientation here. In a real crystal such groups often turn or are disordered, which can average their share of the effect away.", "The remaining notes are on the crystal's structure and ground state.", "The gap in r²SCAN is typically 20 to 30% too narrow, by our tests."], "caution": "Some of these results are doubtful; see the notes after them.", "structure": {"cell": {"a": 4.225, "b": 10.909, "c": 5.973}, "sites": [["Rb", "4a", 0, 0.1526, 0], ["O", "4a", 0, 0.1592, 0.4905], ["O", "4a", 0, 0.4666, 0.1015], ["H", "4a", 0, 0.4892, 0.2582], ["H", "8b", 0.1914, 0.1088, 0.5355]], "relaxed_in": "r²SCAN", "starting_structure": "a calculated one from the Materials Project"}, "values": {"largest_r_pm_per_V": null, "largest_n3r_pm_per_V": null, "largest_n3r_over_the_permittivity_along_the_field_pm_per_V": null}, "ground_state": {"method": "r²SCAN", "program": "dft", "energy_above_hull_meV_per_atom": 0, "magnetic_order": "none"}, "notes_on_the_results": {"notes": ["This run failed a check, so its figures are only in these notes, as calculated, and aren't given as values. Most of the result comes from the ions, and a proton lies in a short hydrogen bond. Harmonic vibrations describe such a bond poorly, since they leave out the proton's zero-point motion and tunnelling.", "The electrons' response keeps r²SCAN's own gap, which is about 5.1 eV on its k-mesh, though a mesh can miss the band edges. The cell is clamped, as above its acoustic resonances, so the part that a piezoelectric strain adds is left out.", "r in pm/V, with its electrons' and its ions' parts in brackets, and x, y and z along a, b and c: r₂₃ = −0.98 (−0.23, −0.75), r₅₁ = −0.88 (−0.22, −0.66), r₃₃ = +0.85 (−0.44, +1.29), r₄₂ = −0.48 (−0.23, −0.25), r₁₃ = −0.36 (−0.20, −0.16), and symmetry gives the rest.", "The largest coefficient for any polarisation of the light and direction of the field is 0.98 pm/V, for light polarised along b and a field along c. The clamped permittivity along that field is 5.15.", "Of that coefficient, taken as positive, the electrons give +0.23 pm/V and the ions +0.75. The ions' largest parts come from the vibrations at 96 cm⁻¹ (+0.41 pm/V, with its kinetic energy 82% on O and 12% on Rb), 59 cm⁻¹ (+0.24 pm/V, with 81% on Rb and 17% on O) and 1068 cm⁻¹ (+0.13 pm/V, with 95% on H). An assumed error of 0.06 eV/Å² in the force constants could change the largest r by about 0.12 pm/V.", "The electrons' refractive index n at low frequency is 1.554 for light polarised along a, 1.508 along b and 1.498 along c. A field E changes the refractive index n by −n³rE/2.", "The product n³r reaches 3.37 pm/V, for about the same light and field as r.", "The ratio of n³r to the clamped permittivity along the field reaches 0.65 pm/V, for about the same light and field as r.", "A proton lies in a short hydrogen bond, which harmonic vibrations describe poorly, so the ions' part is rough."]}, "run_times": {"this_property": ["r²SCAN DFPT Raman tensors and χ⁽²⁾ with their ground state (12 atoms, 48 k-points, 144-point k-mesh for the density and further k-points of its own for the field's response): 21 s on 16 vCPUs (AMD EPYC).", "r²SCAN DFPT Γ-point phonons, permittivity and Born charges with their ground state (12 atoms, 80 k-points, further k-points of its own for the field's response): 17 s on 16 vCPUs (AMD EPYC).", "Together these used 10 vCPU-minutes."]}}